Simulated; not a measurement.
{"material": "Hf0.25Zr0.75O2 with Ge on 6.25% of the cation sites, stress-free", "series": ["Fluorite oxides with 2 Ge on cation sites, in a cell of 32 formula units, stress-free: the host changes", "Hf0.25Zr0.75O2 with 2 X on cation sites, in a cell of 32 formula units, stress-free: the element X changes", "Hf0.25Zr0.75O2 with n Ge on cation sites, in a cell of 32 formula units, stress-free: the number n changes"], "method": "Plane-wave PAW DFT in our DFT code, with static nuclei, in a neutral periodic cell of 32 formula units, Zr23Hf7Ge2O64. Structures were searched with the learned potential PET-MAD, which also proposed the steps, and relaxed on r²SCAN+rVV10's forces at the k-point (¼, ¼, ¼). Values in r²SCAN, PBEsol and LDA are each relaxed again in that functional, on its own lattice, and HSE06's are single points on the r²SCAN+rVV10 structures. Energies, gaps and charges are taken on four k-points that include Γ, after a search for lower electronic states, which also tries spin in the main method, and in the others if the gap is narrow. A gap is between the last filled and the first empty level there, a defect's included. The smooth cutoff is centred at 570 eV, or 510 eV in HSE06. The cell's edges are free and its angles held. The polar phase's long axis is a, its polar and spacer layers alternate along b, and its polar axis is c. Space groups are those of the pure oxides. The starting state was tested for a plateau by relaxing its atoms further, towards 0.001 eV/Å, and then its cell if they moved, and any fall of over 0.5 meV per formula unit was kept. The reversed states and any minimum on a route weren't tested so. The cations are in one fixed quasi-random arrangement. Coordinations are Hoppe's effective ones, with their weighted bond lengths. The dopants' and vacancies' sites aren't searched again in the reversed state, so it can differ in energy. Uniform reversal is a climbing elastic band on which the rows of anions along c are held in step, as is the ions' net shift along a and b. The atoms are otherwise free. A barrier is its top over the starting state. That top wasn't tested for a second unstable direction, so a lower way may lie beside it. The polarisation is half the charge that a reversal moves along c, by Berry phases. Those phases, and the images' and the reversed state's energies, are at (¼, ¼, ¼). The steepest slope is the field along c at which the band's own path would run downhill throughout. Nothing is relaxed in a field, so it only estimates the intrinsic coercive field. Real films switch by nuclei and moving walls, at lower fields. The free path holds no atoms, and its barrier depends on the cell's size. It was searched with PET-MAD, on which its way between the saddles rests. The other methods have only the saddle that is highest in the main one.", "known_errors": ["The checks against measurements give mean differences, for r²SCAN+rVV10 unless another method is named. Our marks were set beforehand. A value's is in brackets, and changes between compositions or stresses have to be within 50% of their size, with 80% going the right way.", "The polarisation by the tetragonal route, against spontaneous ones inferred from Y-doped HfO2 films: 12% off on 3 values (mark 20%). This met our marks.", "That polarisation, against √3 times the remanent one of (111) HfO2 films with Ce, Y or Zr: 2.1 times as large on 5 values (mark 20%); the changes are 46% off; 2 of 2 go the right way. This missed our marks. A remanent value counts only the part of a film that is polar and switches.", "The steepest slope of a uniform reversal's energy against its polarisation, on the route where it's least, against the coercive fields along c of (111) HfO2 films with Ce, Y or Zr: 7.7 times as large on 5 values (mark 50%). This missed our marks. Films switch by nuclei and moving walls.", "Barriers have no measured values. Other dopants weren't checked, nor the effects of vacancies or strain.", "VASP's r²SCAN+rVV10 differs by 4% on 22 barriers (of 74 meV per formula unit on average).", "In undoped crystals, on 24 barriers (of 106 meV per formula unit on average), the differences from the RPA are 5% for r²SCAN+rVV10, 7% for r²SCAN, 5% for PBEsol, 9% for LDA and 12% for HSE06.", "The free path is searched twice, the second time harder, and the lower sound one is kept. ", "Our DFT code warns that the Berry phases' mesh is coarse, but 2×2×4 k-points changed 15 polarisations by 0.3% at most.", "Another quasi-random arrangement of the dopants changed 48 uniform barriers by 11% on average, and 37 meV per formula unit at most."], "doubts": ["Some of these results are doubtful; see the notes after them."], "starting_state": {"r²SCAN+rVV10": {"a_b_c_A": [5.288, 5.03, 5.061], "volume_per_cation_site_A3": 33.65, "by_element": {"Ge": {"coordination": 5.5, "bond_A": 1.914, "bader_charge_e": 2.52}, "Zr": {"coordination": 6.5, "bond_A": 2.136, "bader_charge_e": 2.69}, "Hf": {"coordination": 6.5, "bond_A": 2.119, "bader_charge_e": 2.73}, "O": {"coordination": 3.2, "bond_A": 2.112, "bader_charge_e": -1.34}}, "mean_anion_shifts_from_fluorite_A": {"tetragonal_along_a": 0.385, "polar_along_c": 0.236, "antipolar_along_c": 0.262}}, "gap_eV": {"r²SCAN+rVV10": 4.34, "HSE06": 5.48}}, "uniform_reversal": {"by the tetragonal structure": {"motion": "The threefold oxygens go back through their fluorite sites, and the same layers end polar.", "barrier_meV_per_formula_unit": {"r²SCAN+rVV10": 23.1, "r²SCAN": 21.1, "PBEsol": 24.5, "LDA": 25.6, "HSE06": 19.5}, "polarisation_uC_per_cm2": {"r²SCAN+rVV10": 44.1, "r²SCAN": 41.3, "PBEsol": 45.6, "LDA": 48.5}, "steepest_slope_as_a_field_there_and_back_MV_per_cm": {"r²SCAN+rVV10": [8.5, 6.8], "r²SCAN": [7.3, 5.7], "PBEsol": [7.8, 6.8], "LDA": [11.1, 9.7]}, "reversed_state's_energy_meV_per_formula_unit": {"r²SCAN+rVV10": 9.4, "r²SCAN": 9.3, "PBEsol": 8.4, "LDA": 8.8}, "r²SCAN+rVV10": {"tetragonal_minimum": "yes", "note": "A structure on the way lies below both polar states, so they're only metastable against it.", "anions'_mean_travel_against_the_cations_A": 0.478, "effective_charge_of_an_anion_over_that_travel_e": -1.94, "images": {"charge_switched_uC_per_cm2": [0.0, 5.8, 11.4, 17.3, 25.4, 33.6, 43.4, 53.7, 62.5, 71.7, 77.1, 82.6, 88.2], "energy_meV_per_formula_unit": [0.0, 4.3, 12.0, 15.2, 9.8, -1.5, -8.4, 0.3, 15.5, 23.4, 20.7, 13.7, 9.4], "largest_force_left_eV_per_A": 0.03}}, "top": {"r²SCAN+rVV10": {"a_b_c_A": [5.275, 5.062, 5.064], "volume_per_cation_site_A3": 33.81, "by_element": {"Ge": {"coordination": 4.1, "bond_A": 1.826, "bader_charge_e": 2.49}, "Zr": {"coordination": 6.2, "bond_A": 2.126, "bader_charge_e": 2.69}, "Hf": {"coordination": 6.3, "bond_A": 2.116, "bader_charge_e": 2.73}, "O": {"coordination": 3.0, "bond_A": 2.094, "bader_charge_e": -1.34}}, "mean_anion_shifts_from_fluorite_A": {"tetragonal_along_a": 0.357, "polar_along_c": -0.149, "antipolar_along_c": -0.142}}, "gap_eV": {"r²SCAN+rVV10": 4.49, "HSE06": 5.63}}}, "with the layers changing roles": {"motion": "The spacer layers turn polar as the polar ones turn into spacers. Halfway is the Pbcn structure, or the tetragonal one where the antipolar shift vanishes.", "barrier_meV_per_formula_unit": {"r²SCAN+rVV10": 57.5, "r²SCAN": 34.1, "PBEsol": 59.7, "HSE06": 21.0}, "HSE06_along_the_band": {"about": "The r²SCAN+rVV10 top is image 6, where the start is 0. HSE06 was run on each inner image whose r²SCAN+rVV10 energy over the start is positive and exceeds 80% of HSE06's at that top, and its highest counts as its top. Its own path wasn't relaxed.", "energy_by_image_meV_per_formula_unit": {"1": 2.2, "2": 14.0, "3": 20.9, "4": 19.2, "5": 13.5, "6": 8.8, "7": 13.4, "8": 19.3, "9": 21.0, "10": 13.9, "11": 2.1}}, "another_way": "In r²SCAN+rVV10 this band keeps an antipolar shift halfway, as the Pbcn structure does. A second band to the same state, begun by the tetragonal structure, has a barrier of 21.7 meV per formula unit. So this route's other values aren't for the lowest way to that state.", "polarisation_uC_per_cm2": {"r²SCAN+rVV10": 43.5, "r²SCAN": 40.7, "PBEsol": 45.0, "LDA": 47.8}, "steepest_slope_as_a_field_there_and_back_MV_per_cm": {"r²SCAN+rVV10": [10.8, 11.0], "r²SCAN": [7.9, 8.2], "PBEsol": [11.0, 11.3]}, "reversed_state's_energy_meV_per_formula_unit": {"r²SCAN+rVV10": 0.6, "r²SCAN": 0.5, "PBEsol": 0.3, "LDA": 0.6}, "no_field": "In LDA the band takes another way, or is too irregular for one.", "antipolar_shift_near_halfway_A": {"r²SCAN+rVV10": 0.34, "r²SCAN": 0.36, "PBEsol": 0.34, "LDA": 0.01}, "r²SCAN+rVV10": {"anions'_mean_travel_against_the_cations_A": 0.472, "effective_charge_of_an_anion_over_that_travel_e": -1.94, "images": {"charge_switched_uC_per_cm2": [0.0, 10.1, 20.0, 28.7, 36.0, 41.7, 43.7, 45.9, 51.4, 58.9, 67.5, 77.2, 86.9], "energy_meV_per_formula_unit": [0.0, 9.5, 30.7, 48.0, 55.8, 57.3, 57.7, 57.3, 56.0, 48.4, 30.9, 9.9, 0.6], "largest_force_left_eV_per_A": 0.04}}, "top": {"r²SCAN+rVV10": {"a_b_c_A": [5.598, 4.965, 5.154], "volume_per_cation_site_A3": 35.81, "by_element": {"Ge": {"coordination": 5.8, "bond_A": 1.913, "bader_charge_e": 2.56}, "Zr": {"coordination": 5.7, "bond_A": 2.094, "bader_charge_e": 2.7}, "Hf": {"coordination": 5.8, "bond_A": 2.079, "bader_charge_e": 2.74}, "O": {"coordination": 2.8, "bond_A": 2.073, "bader_charge_e": -1.35}}, "mean_anion_shifts_from_fluorite_A": {"tetragonal_along_a": 0.534, "polar_along_c": 0.0, "antipolar_along_c": 0.342}}, "gap_eV": {"r²SCAN+rVV10": 4.63, "HSE06": 5.77}}}, "across the cation planes": {"motion": "The threefold oxygens go on through a plane of cations, by the Pbcm structure. That moves charge the opposite way to the other two routes.", "barrier_meV_per_formula_unit": {"r²SCAN+rVV10": 150.7, "r²SCAN": 168.2, "PBEsol": 150.1, "LDA": 142.2, "HSE06": 189.6}, "polarisation_uC_per_cm2": {"r²SCAN+rVV10": 77.2, "r²SCAN": 79.3, "PBEsol": 76.0, "LDA": 75.3}, "steepest_slope_as_a_field_there_and_back_MV_per_cm": {"r²SCAN+rVV10": [17.2, 17.2], "r²SCAN": [18.1, 18.2], "PBEsol": [16.9, 17.0], "LDA": [16.9, 16.9]}, "reversed_state's_energy_meV_per_formula_unit": {"r²SCAN+rVV10": 0.2, "r²SCAN": -0.1, "PBEsol": 0.1, "LDA": 0.4}, "r²SCAN+rVV10": {"anions'_mean_travel_against_the_cations_A": 0.795, "effective_charge_of_an_anion_over_that_travel_e": -2.04, "images": {"charge_switched_uC_per_cm2": [0.0, 8.8, 19.8, 35.6, 55.6, 76.9, 98.6, 118.5, 134.5, 145.5, 154.4], "energy_meV_per_formula_unit": [0.0, 8.7, 41.2, 89.5, 130.0, 150.7, 129.6, 90.1, 40.9, 8.9, 0.2], "largest_force_left_eV_per_A": 0.03}}, "top": {"r²SCAN+rVV10": {"a_b_c_A": [5.26, 4.97, 4.978], "volume_per_cation_site_A3": 32.53, "by_element": {"Ge": {"coordination": 5.6, "bond_A": 1.945, "bader_charge_e": 2.48}, "Zr": {"coordination": 6.2, "bond_A": 2.129, "bader_charge_e": 2.68}, "Hf": {"coordination": 6.1, "bond_A": 2.112, "bader_charge_e": 2.71}, "O": {"coordination": 3.0, "bond_A": 2.096, "bader_charge_e": -1.34}}, "mean_anion_shifts_from_fluorite_A": {"tetragonal_along_a": 0.366, "polar_along_c": 0.623, "antipolar_along_c": 0.622}}, "gap_eV": {"r²SCAN+rVV10": 4.12, "HSE06": 5.22}}}}, "easiest_uniform_route": {"r²SCAN+rVV10": "with the layers changing roles or by the tetragonal structure (within 2 meV)", "note": "r²SCAN+rVV10 counts the second band with the layers changing roles. The other methods have only the first bands."}, "lowest_free_path_found": {"search": "PET-MAD relaxed 14 paths, towards 3 reversed states. The one that was kept, by its r²SCAN+rVV10 top, began as the route with the layers changing roles, taken as a moving front. It has 1 high summit in PET-MAD, of which r²SCAN+rVV10 refined 1. No path began from the second, lower band with the layers changing roles, which might have led to a lower one.", "barrier_meV_per_formula_unit": null}, "changes": {"from": "Hf0.25Zr0.75O2, stress-free", "the barrier to uniform reversal by the tetragonal structure, in meV per formula unit": {"r²SCAN+rVV10": -28.5, "r²SCAN": -29.4, "PBEsol": -25.4, "LDA": -21.7, "HSE06": -30.3, "methods_agree_on_the_sign": "yes"}, "the barrier to uniform reversal with the layers changing roles, in meV per formula unit": {"r²SCAN+rVV10": -45.2, "r²SCAN": -39.8, "PBEsol": -42.4, "HSE06": -35.2, "methods_agree_on_the_sign": "yes among these, but there is no value in LDA", "note": "The other case's record lists a doubt on this."}, "the barrier to uniform reversal across the cation planes, in meV per formula unit": {"r²SCAN+rVV10": 12.1, "r²SCAN": 16.2, "PBEsol": 6.5, "LDA": 2.7, "HSE06": 17.0, "methods_agree_on_the_sign": "yes"}, "the polarisation that reverses by the tetragonal structure, in μC/cm²": {"r²SCAN+rVV10": -9.6, "r²SCAN": -10.5, "PBEsol": -8.8, "LDA": -8.0, "methods_agree_on_the_sign": "yes"}, "the polarisation that reverses across the cation planes, in μC/cm²": {"r²SCAN+rVV10": 10.3, "r²SCAN": 11.1, "PBEsol": 9.4, "LDA": 8.9, "methods_agree_on_the_sign": "yes"}}, "r²SCAN+rVV10_structure_at_the_top_by_the_tetragonal_structure": {"cell_A": [[10.55, 0.0, 0.0], [0.0, 10.125, 0.0], [0.0, 0.0, 10.128]], "fractional_positions": {"Ge": "0.9972 0.9944 0.0204; 0.2588 0.5013 0.2741", "Zr": "0.9916 0.0088 0.5264; 0.0077 0.2458 0.2653; 0.9895 0.4988 0.0236; 0.9873 0.5049 0.5249; 0.0015 0.7521 0.2729; 0.0134 0.7452 0.7797; 0.2626 0.0071 0.2773; 0.2600 0.0015 0.7776; 0.2487 0.2517 0.0320; 0.2388 0.2511 0.5250; 0.2560 0.5032 0.7793; 0.2469 0.7438 0.0299; 0.4924 0.0071 0.0258; 0.4863 0.0063 0.5284; 0.4853 0.5016 0.5225; 0.5120 0.7479 0.2745; 0.5080 0.7444 0.7715; 0.7619 0.9982 0.2716; 0.7393 0.2431 0.5254; 0.7602 0.5015 0.2751; 0.7599 0.5091 0.7732; 0.7414 0.7461 0.0239; 0.7398 0.7481 0.5287", "Hf": "0.0110 0.2394 0.7824; 0.2322 0.7444 0.5218; 0.5157 0.2464 0.2792; 0.5063 0.2471 0.7773; 0.4925 0.5104 0.0264; 0.7606 0.0111 0.7772; 0.7359 0.2481 0.0183", "O": "0.1628 0.1355 0.1674; 0.1031 0.1320 0.4079; 0.1428 0.1189 0.6598; 0.0995 0.1011 0.9196; 0.0831 0.3534 0.1103; 0.1683 0.3823 0.3654; 0.0768 0.3542 0.6202; 0.1674 0.3454 0.8664; 0.1577 0.6154 0.1734; 0.0844 0.6423 0.4190; 0.1425 0.6174 0.6587; 0.1095 0.6122 0.9114; 0.0833 0.8672 0.1081; 0.1639 0.8654 0.3679; 0.0799 0.8572 0.6202; 0.1768 0.8433 0.8622; 0.4047 0.1453 0.1468; 0.3562 0.1335 0.4018; 0.3912 0.1405 0.6503; 0.3541 0.1339 0.9004; 0.3275 0.4150 0.1337; 0.4155 0.3828 0.3765; 0.3283 0.3975 0.6254; 0.4125 0.3876 0.8841; 0.4056 0.6543 0.1341; 0.3352 0.6184 0.3851; 0.3899 0.6424 0.6375; 0.3576 0.6336 0.8944; 0.3332 0.9028 0.1188; 0.4154 0.8853 0.3766; 0.3265 0.8980 0.6182; 0.4225 0.8941 0.8711; 0.6551 0.1176 0.1459; 0.6051 0.1107 0.3979; 0.6420 0.1132 0.6501; 0.6050 0.1172 0.8968; 0.5812 0.3590 0.1209; 0.6679 0.3544 0.3710; 0.5750 0.3529 0.6199; 0.6640 0.3603 0.8689; 0.6482 0.6120 0.1436; 0.5972 0.6115 0.3944; 0.6411 0.6142 0.6460; 0.6058 0.6149 0.8952; 0.5890 0.8636 0.1247; 0.6690 0.8545 0.3717; 0.5793 0.8556 0.6189; 0.6726 0.8587 0.8693; 0.9177 0.1032 0.1362; 0.8537 0.1405 0.3877; 0.8932 0.1404 0.6459; 0.8518 0.1506 0.8894; 0.8389 0.3722 0.1295; 0.9202 0.3966 0.3690; 0.8229 0.3997 0.6153; 0.9181 0.3988 0.8647; 0.8994 0.6210 0.1504; 0.8452 0.6379 0.3954; 0.8927 0.6395 0.6497; 0.8596 0.6414 0.8973; 0.8399 0.8679 0.1379; 0.9169 0.8975 0.3769; 0.8314 0.8979 0.6263; 0.9243 0.9064 0.8841"}}, "notes_on_the_results": {"doubts": ["In LDA the band with the layers changing roles settled on another way than in r²SCAN+rVV10, so its top (21.1 meV per formula unit) isn't counted as this route's barrier.", "In r²SCAN+rVV10 the band with the layers changing roles turns sharply at its highest image, which thus wasn't climbing when the band ended. So that barrier is only that image's height, and may be no saddle's.", "The structure found as the free path's top lies no higher than an end of its path in r²SCAN+rVV10 (-8.6 meV per formula unit) and HSE06 (-5.5 meV per formula unit), so no barrier is given.", "r²SCAN+rVV10 found no saddle near the free path's top, which was only relaxed across PET-MAD's path, and wasn't relaxed in other functionals.", "The free path's top lies at 1.18 eV a cell in PET-MAD and -0.27 in r²SCAN+rVV10, where an atom has moved 0.81 Å from the path. So the search is a poor guide here, and it wasn't tested that this saddle still joins the two states."]}, "run_times": ["tighter r²SCAN+rVV10 relaxations of the phases in our DFT code, 12 runs (96 atoms): 61 to 261 s each on 8 vCPUs (AMD EPYC, Intel Xeon).", "one route's r²SCAN+rVV10 relaxations and elastic bands in our DFT code, with starts and steps from PET-MAD, 4 runs (96 atoms): 492 to 2,186 s each on 8 vCPUs (AMD EPYC, Intel Xeon).", "a search for paths with PET-MAD, and its r²SCAN+rVV10 saddles in our DFT code, 2 runs (96 atoms): 1,224 to 1,793 s each on 16 vCPUs (Intel Xeon).", "r²SCAN+rVV10 single points in our DFT code, with a search for lower electronic states and Bader charges (96 atoms): 1,368 s on 8 vCPUs (AMD EPYC).", "the phases, bands and saddle relaxed again in r²SCAN, in our DFT code, with steps from PET-MAD (96 atoms): 1,319 s on 8 vCPUs (AMD EPYC).", "tighter r²SCAN relaxations of the phases in our DFT code (96 atoms): 179 s on 8 vCPUs (AMD EPYC).", "r²SCAN single points in our DFT code, with a search for lower electronic states (96 atoms): 818 s on 8 vCPUs (Intel Xeon).", "the phases, bands and saddle relaxed again in PBEsol, in our DFT code, with steps from PET-MAD (96 atoms): 1,779 s on 8 vCPUs (Intel Xeon).", "tighter PBEsol relaxations of the phases in our DFT code (96 atoms): 199 s on 8 vCPUs (AMD EPYC).", "PBEsol single points in our DFT code, with a search for lower electronic states (96 atoms): 352 s on 8 vCPUs (Intel Xeon).", "the phases, bands and saddle relaxed again in LDA, in our DFT code, with steps from PET-MAD (96 atoms): 1,878 s on 8 vCPUs (AMD EPYC).", "tighter LDA relaxations of the phases in our DFT code (96 atoms): 258 s on 8 vCPUs (AMD EPYC).", "LDA single points in our DFT code, with a search for lower electronic states (96 atoms): 185 s on 8 vCPUs (Intel Xeon).", "HSE06 single points in our DFT code, with a search for lower electronic states, 2 runs (96 atoms): 61 to 83 s each on one H100.", "r²SCAN+rVV10 single points in our DFT code, with a search for lower electronic states and Berry phases (96 atoms): 2,436 s on 8 vCPUs (AMD EPYC).", "r²SCAN single points in our DFT code, with a search for lower electronic states and Berry phases (96 atoms): 2,267 s on 8 vCPUs (AMD EPYC).", "PBEsol single points in our DFT code, with a search for lower electronic states and Berry phases (96 atoms): 538 s on 8 vCPUs (AMD EPYC).", "LDA single points in our DFT code, with a search for lower electronic states and Berry phases (96 atoms): 585 s on 8 vCPUs (Intel Xeon).", "r²SCAN+rVV10 single points in our DFT code, with a search for lower electronic states, 3 runs (96 atoms): 171 to 538 s each on 8 vCPUs (AMD EPYC, Intel Xeon)."]}